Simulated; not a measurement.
{"formula": "HoFe2Si2", "space_group": "I4/mmm", "property": "optical response and colour of a metal", "method": {"name": "r²SCAN", "program": "our DFT code", "known_error": "In our tests on 21 metals, its reflectance near 633 nm missed the measured one by 4 percentage points in the median, but by 19 to 28 in copper, TiN and AuAl₂, and in an earlier test by 38 in VN."}, "notes": ["The spectrum is that of independent particles, without local fields or spin–orbit coupling. The free electrons' damping isn't calculated, but taken as 0.1 eV. The transitions between bands are smeared by 0.1 eV, and their lifetimes, which would smooth peaks and dips, are left out.", "A reflectance is a flat surface's at normal incidence, and the colour is that of its mirror reflection in daylight. They and ε are means over polarisations. The film is free-standing and has that mean ε, and the sunlight is AM1.5G. The sphere is far smaller than the wavelength, and a value for a range is a mean over photon energy.", "These are the figures of the magnetic order that is given, and can change much with that order. The plasma energy and colour can be far off if the moments are false. The 4f electrons of Ho are held in the core, so every transition from or to them is missing.", "The lowest plasmon is taken as the first energy at which ε₁ rises through zero with an ε₂ under 2, or under 5 if that zero is sharp. The strongest peak of energy loss can lie far higher. Over 8 eV ε₁ often grazes zero, so the plasmon can be many eV wide, and another zero could have counted. Its energy hasn't been tested against measurement.", "The remaining notes are on the crystal's structure and ground state.", "Ho is calculated as trivalent, with its 4f electrons held in the core, so their moment and levels are left out. Its PAW file is pslibrary's, regenerated with an added f projector that was set by agreement with VASP.", "r²SCAN can give a metal moments that are too large, or that the real one lacks, and can choose the wrong order."], "structure": {"cell": {"a": 3.842, "c": 10.43}, "sites": [["Ho", "2a", 0, 0, 0], ["Fe", "4d", 0, 0.5, 0.25], ["Si", "4e", 0, 0, 0.3863]], "relaxed_in": "r²SCAN", "starting_structure": "a calculated one from the Materials Project"}, "values": {"unscreened_plasma_energy_of_free_electrons_eV": 4.0, "least_unscreened_plasma_energy_over_polarisations_eV": 3.52, "polarisation_of_plasmon_and_onset": "along c", "lowest_plasmon_eV": 17.13, "interband_onset_eV": null, "reflectance_percent": {"450 nm": 39, "550 nm": 46, "633 nm": 47, "650 nm": 47}, "permittivity_at_633_nm": {"ε1": 1.8, "ε2": 15}, "interband_ε2": {"0.5 eV": 40, "0.75 eV": 32, "1 eV": 26, "1.25 eV": 22, "1.5 eV": 20, "2 eV": 15, "3 eV": 12, "5 eV": 8.0}, "colour_CIELAB": {"L*": 73, "a*": -1, "b*": 7, "C*": 7}, "sunlight_absorbed_by_an_opaque_piece_percent": 47, "daylight_through_a_10_nm_film_percent": 32, "width_of_hyperbolic_range_eV": 0.0, "absorption_of_a_small_sphere_in_water_um2_per_um3": {"400 to 700 nm": 17, "700 to 1350 nm": 6.7}, "mean_interband_ε2_from_800_to_2500_nm": 27}, "ground_state": {"method": "r²SCAN", "program": "our DFT code", "energy_above_hull_meV_per_atom": 0, "magnetic_order_without_4f_moments": "ferromagnetic"}, "notes_on_the_results": {"notes": ["The free electrons' plasma energy is 4.00 eV (3.5 across c and 4.8 along c). The plasmon is given for light polarised along c, where the crystal conducts best. That polarisation's ε₁ first rises through zero at 1.92 eV, but with an ε₂ of 11 that is too damped to count as a plasmon. The lowest zero that is sharp, or has little loss, is the plasmon at 17.13 eV.", "Up to 8 eV, the mean ε₂ of the transitions between bands has a local peak of 9.3 at 5.9 eV. For light polarised along c, the ε₂ of the transitions between bands is already over 1 at 0.3 eV, the lowest energy that is looked at, so no onset is given. A clear window, in which it stays under 1 just above the plasmon, is looked for only where the plasmon lies under 5 eV.", "At 633 nm, depending on the polarisation, it reflects 49% across c and 43% along c, a contrast of 6 points.", "The absorption of a small sphere of it in water has no strong, clear peak between 0.5 and 5 eV, but rises to 55 μm² per μm³ by 5 eV. The sphere's plasmon needs ε₁ near −3.5 and a small ε₂.", "From 0.75 eV to 1.92 eV, ε₁ is negative for one polarisation and positive for another, and that is the widest of several such stretches. But to count as hyperbolic it has to be larger in size than ε₂ in both, and no such range is 0.05 eV wide. Within that stretch it comes nearest at 1.20 eV, where ε is 5.2 + 25i across c and −14 + 21i along c."]}, "run_times": {"this_property": ["Our DFT code, r²SCAN single point with independent-particle optics (5 atoms, 1,125 k-points, 39 empty bands, spin-polarised): 4.4 min on 4 vCPUs (AMD EPYC)."]}}